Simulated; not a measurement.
{"title": "HCl breaking the Si–O back bond of (*O)₃Si(CH₃), on amorphous SiO₂ with 4.1 Si–CH₃ per nm², at site 1", "sort": "cleavage of a back bond", "process": "chemical etching, by neutral molecules or atoms in a vacuum, with no ions, light or solvent", "equation": "(*O)₃Si(CH₃) + HCl(g) → (*O)₂SiCl(CH₃) + *OH", "notation": "A star marks an atom that is bound to the rest of the solid, a dot a dangling bond, and (g) one molecule or atom in the gas.", "surface": "amorphous SiO₂ with 4.1 Si–CH₃ per nm². The values are those of this slab's site 1 alone, and a glass's other sites can differ widely, even with the same formula.", "molecules": ["HCl, hydrogen chloride"], "series": [{"series": "A molecule breaks one of a surface atom's bonds (the proton's relay: none; the surface: amorphous SiO₂ with 4.1 Si–CH₃ per nm²; the site: 1; the bond: to *O (a back bond); the atom's end groups: (CH₃); the atom's bonds to the solid: 3)", "what_changes": "the etchant", "here": "HCl"}, {"series": "A molecule breaks one of a surface atom's bonds (the etchant: HCl; the proton's relay: none; the atom's end groups: (CH₃); the atom's bonds to the solid: 3; the kind of bond: one to the solid)", "what_changes": "the surface and its site", "here": "amorphous SiO₂ with 4.1 Si–CH₃ per nm²; site 1; (*O)₃Si(CH₃); bond to *O (a back bond)"}], "method": {"slab": "The slab was cut from a glass that the learned potential PET-MAD-S 1.6 quenched from the melt, and that r²SCAN+rVV10 relaxed to zero stress. Its lower part is held, and the cut bonds there are capped with H or OH. That potential chose which silanols to condense, and annealed the top, and r²SCAN+rVV10 then chose among several forms. CH₃ took the place of every silanol's OH, and one Si bears two. For this record DFT relaxed all but the 34 held atoms of the slab's 113 (Si₂₉C₆H₂₄O₅₄), in a periodic cell of 12.05 by 12.04 Å at 91° (1.45 nm²) that is 25 Å high. The cell's sides and the held atoms' places were set beforehand, with our DFT code, another plane-wave PAW code.", "dft": "Plane-wave PAW DFT in VASP 6.6.1, with a cutoff of 500 eV, the Γ point alone, Gaussian smearing of 0.01 eV and a dipole correction. Each gas is one molecule in a box, at the same cutoff. The PAW datasets are VASP's C_GW_new, Cl_h, H_GW, O_GW_new and Si, whose projectors are applied in real space on slabs. Structures were converged on r²SCAN+rVV10's own forces, to 0.03 eV/Å unless a doubt says otherwise, by our optimiser, in which a learned potential only chooses the next point. Each energy is then a single point from a fresh start, with its total moment held at a whole number. Where a closed shell on a slab had orbitals that polarise easily, or a narrow gap, a start with opposed moments was tried too, and a triplet if that won, if the gap was narrow or, in r²SCAN+rVV10, if one atom had filled and empty levels close together. A molecule with a small gap was tried at other total moments. Other methods began from r²SCAN+rVV10's moments, and on a slab kept an open shell's total. The lowest state is given, and that search can miss a lower one. The values in HSE06-D3(BJ), rev-vdW-DF2 and RPBE are such single points on r²SCAN+rVV10's structures, and not those methods' own minima or saddles. RPBE has no dispersion term, so can put a state that dispersion binds, as it does a large adsorbed molecule, far too high. Short launches in RPBE start each run, seed its spins, and print the charges of r²SCAN+rVV10's orbitals, which they then hold still. Their energies and forces, of which VASP can warn, aren't used. HSE06's exact exchange is on VASP's coarser grid (PRECFOCK = Fast), which by an estimate puts about 1% of such cases off by 0.02 to 0.05 eV, or over 10% of a small value.", "search": "Paths were searched with the potential PET-MAD (PET-MAD-S 1.6, learned from r²SCAN without spin), with D3(BJ) added. From 3 choices of reacting atoms it relaxed 112 poses with the bonds half made, tried to climb from 17 of them to saddles, and drove the bonds from 10 other starts, and found 19 paths, repeats included. 5 of the lowest paths were then tried in DFT. The record gives one that runs downhill from the gas if there is one, and otherwise the lowest, preferring those without side reactions. Each saddle has a negative curvature in DFT, and was followed down on both sides. A lower path, or another reaction altogether, may exist. Any barrier between the gas and the path's start wasn't searched for in DFT. Beside those counts, a second search from 40 new starts, with another learned potential, offered DFT two further paths. The lowest product was also sought by a second search, from new starts.", "clusters": "A value “on a cluster” is the slab's in HSE06-D3(BJ), plus the named method's less HSE06-D3(BJ)'s on CH9ClO3Si2, which is cut from each structure around the reacting atoms, with H on its 5 cut bonds. A gas is its own cluster. Those runs are PySCF's, all-electron and scalar-relativistic (X2C), with density fitting and no counterpoise correction. The functionals are in x2c-TZVPPall with added diffuse functions, and the VV10 and rVV10 terms are evaluated on densities that were converged without them. CCSD(T) is on restricted Hartree–Fock orbitals in x2c-TZVPPall, with a frozen core, and without the empty natural orbitals that MP2 and HSE06 hardly fill. MP2 adds those orbitals and the step to x2c-QZVPPall with diffuse functions, without extrapolating. Whatever the cluster leaves out, such as most of a molecule's binding by dispersion, stays the hybrid's. As a test of the cut, the change from r²SCAN+rVV10 to HSE06-D3(BJ) in the reaction energy differs by 0.02 eV between cluster and slab, or 3% of that value. In six steps of deposition, ωB97M-V's values on a cluster lay a mean 0.07 eV (6%) from its values on the whole slab in our DFT code, mostly binding more, and 0.19 eV (25%) for one adsorption.", "zero_point_terms": "They are harmonic, from the vibrations of 11 atoms at and around the reacting bonds, with all the others held. DFT's are from central differences of 0.03 Å, which soften the turning of an X–H, so that a free H₂'s or HF's reads up to about 200i cm⁻¹. "}, "known_errors": ["Where 17 saddles from the same search were set against experiments, mostly for small molecules on silicon and metals, r²SCAN+rVV10's energy from the gas was off by 0.38 eV on average (70% of their mean size), and too low in 16. Against seven measured activation energies of eliminations from silanes, halodisilanes and germanes in the gas, r²SCAN+rVV10 with zero-point terms was off by 0.18 eV on average (8%), and missed our mark on the changes between like reactions (0.28 eV off, or about 100% of their mean size). On those molecules ωB97M-V (7%) and CCSD(T) (5%) met our marks. The highest step of one atom's removal didn't predict the measured activation energies of eight whole etches of Si and SiO₂, and missed our mark. Three of those, all by halogens or their atoms, had a stage for which no path to a stable product was found, and the other five were off by 0.8 eV on average (about 80%). These checks, and any counts of repeated searches, are from calculations in our DFT code, another code. The quickest 26 of 28 steps that were searched afresh in both codes had the same sort of outcome, though in one a search found only a part of the path. Their r²SCAN+rVV10 barriers and other energies differed by a mean 0.018 eV (under 2%), and by at most 0.05 eV but for two reaction energies (0.13 and 0.28 eV), whose searches probably found different products. The other 2 weren't compared.", "In a random 44 steps with a whole barrier, a harder search from another seed moved that by a mean 0.04 eV (3%), and lowered no highest saddle by over 0.05 eV, but in two it found only a barrier 0.3 or 0.5 eV (5 or 48%) higher. Of eight with a partial or stray path, it lowered one by 1.05 eV (75% of those barriers' mean). Of 11 with no barrier, it gave a saddle in one. ", "Energies are electronic ones, extrapolated to no smearing, with no zero-point, thermal or entropy terms and no spin–orbit coupling. They hold for this slab and coverage, and the slab's size wasn't varied for this case."], "doubts": ["This is one patch of 1.5 nm² of one glass, whose sites differ from each other and from other patches'. It has strained small rings, and hollows about 5 Å deep. Its CH₃ are crowded, so taking one off can also release strain.", "Some of these results are doubtful; see the notes after them."], "reacting_bonds": {"mechanism_searched": "The reacting Si atom gains Cl, and the O atom from which it parts gains H.", "site_and_mechanism": "directly", "bonds_to_form": ["Si79–Cl114", "O70–H115"], "bonds_to_break": ["Cl114–H115", "Si79–O70"]}, "outcome": "One saddle was found on the path.", "values": [{"quantity": "barrier, for a part of the step", "definition": "The energy of the saddle less that of the path's start.", "eV": {"r²SCAN+rVV10": 1.2, "CCSD(T) on a cluster": 1.35, "HSE06-D3(BJ)": 1.24, "rev-vdW-DF2": 1.12, "RPBE": 1.29, "ωB97M-V on a cluster": 1.21}, "agreement": "The slab's 3 methods with dispersion span 0.12 eV, or 10% of r²SCAN+rVV10's value.", "zero_point_term_to_add_eV": {"r²SCAN+rVV10": 0.06}}, {"quantity": "saddle's energy from the gas, for a part of the step", "definition": "The energy of the saddle less that of the reactants apart. It's negative where the saddle lies below the gas's level.", "eV": {"r²SCAN+rVV10": 0.88, "CCSD(T) on a cluster": 1.05, "HSE06-D3(BJ)": 0.91, "rev-vdW-DF2": 0.81, "RPBE": 1.25, "ωB97M-V on a cluster": 0.91}, "agreement": "The slab's 3 methods with dispersion agree on the sign, and span 0.10 eV, or 11% of r²SCAN+rVV10's value. RPBE, without dispersion, has the same sign as r²SCAN+rVV10.", "zero_point_term_to_add_eV": {"r²SCAN+rVV10": 0.11}}, {"quantity": "reverse barrier, for a part of the step", "definition": "The energy of the saddle less that of the path's end.", "eV": {"r²SCAN+rVV10": 0.27, "CCSD(T) on a cluster": 0.34, "HSE06-D3(BJ)": 0.31, "rev-vdW-DF2": 0.26, "RPBE": 0.51, "ωB97M-V on a cluster": 0.26}, "agreement": "The slab's 3 methods with dispersion span 0.05 eV, or 19% of r²SCAN+rVV10's value.", "zero_point_term_to_add_eV": {"r²SCAN+rVV10": 0.01}}, {"quantity": "adsorption energy", "definition": "The energy of the path's start less that of the reactants apart. It's negative where the gas binds, before it reacts. Only places near the reacting sites were searched.", "eV": {"r²SCAN+rVV10": -0.32, "CCSD(T) on a cluster": -0.3, "HSE06-D3(BJ)": -0.33, "rev-vdW-DF2": -0.31, "RPBE": -0.04, "ωB97M-V on a cluster": -0.3}, "agreement": "The slab's 3 methods with dispersion agree on the sign, and span 0.02 eV, or 6% of r²SCAN+rVV10's value. RPBE, without dispersion, has the same sign as r²SCAN+rVV10.", "zero_point_term_to_add_eV": {"r²SCAN+rVV10": 0.05}}, {"quantity": "reaction energy", "definition": "The energy of the path's end less that of the reactants apart. It's negative where the step releases energy. The product is the minimum in which this path ends, and may not be the lowest.", "eV": {"r²SCAN+rVV10": 0.61, "CCSD(T) on a cluster": 0.71, "HSE06-D3(BJ)": 0.6, "rev-vdW-DF2": 0.55, "RPBE": 0.73, "ωB97M-V on a cluster": 0.64}, "agreement": "The slab's 3 methods with dispersion agree on the sign, and span 0.06 eV, or 10% of r²SCAN+rVV10's value. RPBE, without dispersion, has the same sign as r²SCAN+rVV10.", "zero_point_term_to_add_eV": {"r²SCAN+rVV10": 0.1}}, {"quantity": "reaction energy to the lowest product found", "definition": "The same equation's energy, to the lowest product of a separate search over sites and conformers, which a learned potential proposed and DFT relaxed. No path to that product was calculated. This case's series take this value. Its route or site: directly. In it O68 is bonded to H115 and Si62; Si79 is bonded to O80, O70, C90 and Cl114; Cl114 is bonded to Si79; H115 is bonded to O68.", "eV": {"r²SCAN+rVV10": -1.59, "HSE06-D3(BJ)": -1.63, "rev-vdW-DF2": -1.55, "RPBE": -1.43}, "agreement": "The slab's 3 methods with dispersion agree on the sign, and span 0.08 eV, or 5% of r²SCAN+rVV10's value. RPBE, without dispersion, has the same sign as r²SCAN+rVV10."}], "notes": ["Where two minima follow each other on the path, the saddle between them wasn't located. They can differ in conformation or in bonding.", "No rate is given, since the barrier or the vibrations that were calculated don't support one."], "states": {"about": "All of these are r²SCAN+rVV10's, unless a key names another method. An atom's number is its place in the cell, and a bonded neighbour is any atom within about 1.3 times the sum of the covalent radii, which at a saddle can be a mere contact. Energies count from the surface before the step, with any arriving gas far away. An imaginary wavenumber is from DFT's curvature along a direction that the optimiser's model gave, so its size is roughly a lower limit. Stiff vibrations are the harmonic ones above 1300 cm⁻¹, of the atoms around the reacting bonds alone. A slab's gap and edges are those of the whole thin slab at its k-points, surface states and underside included, so they aren't the material's own. Where a molecule has no bound empty level, its LUMO is a state of its box. The dipole is the whole cell's, and is positive where its positive end is on top. Bader's charges are from VASP's smooth valence density, in basins that critic2 found, and in tests lay up to 0.23 e from those of our DFT code (about 6% of Si's, and 10% of H's). ", "in_order": [{"state": "the surface before the step", "is": "a minimum", "lengths_Å": {"Si79–O70": 1.62}, "stiff_vibrations_per_cm": [1447, 1453, 3032, 3105, 3135], "bonded_neighbours_Å": {"O70": "Si79 1.62, Si72 1.65", "Si79": "O70 1.62, O80 1.64, O68 1.67, C90 1.85"}, "bader_charges_e": {"O70": -1.63, "Si79": 3.11}, "gap_eV": {"r²SCAN+rVV10": 6.14, "HSE06-D3(BJ)": 6.96}, "band_edges_from_the_vacuum_eV": {"r²SCAN+rVV10": {"highest_filled": -7.25, "lowest_empty": -1.11}, "HSE06-D3(BJ)": {"highest_filled": -7.94, "lowest_empty": -0.98}}, "dipole_e_Å": 0.11, "angles_deg": {"Si79–O70–Si72": 124}}, {"state": "the arriving gas", "is": "a molecule of HCl", "lengths_Å": {"Cl114–H115": 1.28}, "stiff_vibrations_per_cm": [2979], "bonded_neighbours_Å": {"Cl114": "H115 1.28", "H115": "Cl114 1.28"}, "bader_charges_e": {"Cl114": -0.3, "H115": 0.3}, "homo_lumo_gap_eV": {"r²SCAN+rVV10": 7.79, "HSE06-D3(BJ)": 8.3}}, {"state": "the path's start", "is": "a minimum", "energy_eV": -0.32, "lengths_Å": {"Si79–Cl114": 3.9, "O70–H115": 1.93, "Cl114–H115": 1.3, "Si79–O70": 1.64}, "stiff_vibrations_per_cm": [1446, 1451, 2709, 3032, 3105, 3135], "bonded_neighbours_Å": {"O70": "Si79 1.64, Si72 1.67", "Si79": "O70 1.64, O80 1.64, O68 1.67, C90 1.85", "Cl114": "H115 1.30", "H115": "Cl114 1.30"}, "bader_charges_e": {"O70": -1.62, "Si79": 3.11, "Cl114": -0.39, "H115": 0.37, "sum over the atoms from the gas": -0.02}, "gap_eV": {"r²SCAN+rVV10": 6.26, "HSE06-D3(BJ)": 7.11}, "dipole_e_Å": -0.14}, {"state": "intermediate 1", "is": "a minimum", "energy_eV": 0.84, "lengths_Å": {"Si79–Cl114": 2.28, "O70–H115": 0.98, "Cl114–H115": 2.34, "Si79–O70": 1.93}}, {"state": "the saddle", "is": "a saddle", "energy_eV": 0.88, "lengths_Å": {"Si79–Cl114": 2.16, "O70–H115": 0.97, "Cl114–H115": 2.67, "Si79–O70": 2.25}, "angles_deg": {"H115–Cl114–Si79": 66, "O70–Si79–Cl114": 78, "Cl114–H115–O70": 86, "Si79–O70–H115": 105}, "stiff_vibrations_per_cm": [1434, 1451, 3026, 3103, 3127, 3752], "bonded_neighbours_Å": {"O70": "H115 0.97, Si72 1.70, Si79 2.25", "Si79": "O80 1.64, O68 1.72, O70 2.25, C90 1.87, Cl114 2.16", "Cl114": "Si79 2.16", "H115": "O70 0.97"}, "bader_charges_e": {"O70": -1.46, "Si79": 3.0, "Cl114": -0.76, "H115": 0.66, "sum over the atoms from the gas": -0.1}, "gap_eV": {"r²SCAN+rVV10": 5.89, "HSE06-D3(BJ)": 6.72}, "dipole_e_Å": -0.12}, {"state": "the path's end", "is": "a minimum", "energy_eV": 0.61, "lengths_Å": {"Si79–Cl114": 2.04, "O70–H115": 0.96, "Cl114–H115": 3.66, "Si79–O70": 3.36}, "stiff_vibrations_per_cm": [1436, 1445, 3030, 3113, 3121, 3819], "bonded_neighbours_Å": {"O70": "H115 0.96, Si72 1.65", "Si79": "O80 1.64, O68 1.68, C90 1.85, Cl114 2.04", "Cl114": "Si79 2.04", "H115": "O70 0.96"}, "bader_charges_e": {"O70": -1.46, "Si79": 3.03, "Cl114": -0.76, "H115": 0.65, "sum over the atoms from the gas": -0.1}, "gap_eV": {"r²SCAN+rVV10": 5.85, "HSE06-D3(BJ)": 6.7}, "dipole_e_Å": 0.0}]}, "structures": {"about": "Positions in Å of the reacting groups and the atoms that hold them, with the vacuum along +z. The minima and saddles are r²SCAN+rVV10's. The slab is periodic in its plane, so two bonded atoms may be printed a cell apart.", "the path's start": "O68 11.72 6.19 13.44; O70 9.74 6.97 15.01; Si72 8.57 5.85 14.63; Si79 11.35 6.63 15.01; O80 12.12 8.03 15.39; C90 11.95 5.39 16.24; Cl114 9.38 8.62 17.72; H115 9.45 8.13 16.53", "the saddle": "O68 11.85 6.12 13.69; O70 9.81 7.17 14.67; Si72 8.66 5.93 14.54; Si79 11.80 6.38 15.39; O80 12.39 7.90 15.61; C90 12.99 5.04 15.93; Cl114 10.60 6.24 17.18; H115 9.58 7.86 15.31", "the path's end": "O68 12.13 5.93 13.98; O70 9.42 7.31 14.76; Si72 8.46 5.98 14.57; Si79 12.48 6.21 15.60; O80 12.69 7.83 15.75; C90 13.95 5.20 16.07; Cl114 11.09 5.77 17.02; H115 9.02 8.11 15.11"}, "notes_on_the_results": {"doubts": ["Cl114–H115 parted between the path's start and intermediate 1, where no saddle was located, so the saddles given are those of other parts of the step.", "Intermediate 1 lies 1.16 eV above the path's start. No path up to it was converged, so a higher saddle may lie there."]}, "run_times": ["search for the lowest product with the learned potential PET-MAD and D3(BJ) (115 atoms): 983 s on 16 vCPUs (AMD EPYC).", "search for the step's paths with the learned potential PET-MAD and D3(BJ) (115 atoms): 3,382 s on 16 vCPUs (AMD EPYC).", "starts for a second search with the learned potential PET-MAD and D3(BJ) (115 atoms): 471 s on 8 vCPUs (AMD EPYC).", "searches for saddles and their ends with a learned potential, and not DFT (115 atoms): 61 s on one shared H100.", "single points on a second search's paths with the learned potential PET-MAD and D3(BJ) (115 atoms): 234 s on 4 vCPUs (AMD EPYC).", "first guesses at the step's saddles with the learned potential PET-MAD and D3(BJ) (115 atoms): 444 s on 16 vCPUs (AMD EPYC).", "relaxations with a learned potential, and not DFT (115 atoms): 71 s on one shared H100.", "checks of the proposed structures with the learned potential PET-MAD and D3(BJ) (115 atoms): 24 s on 8 vCPUs (AMD EPYC).", "single points of a molecule or a capped cluster in HSE06-D3(BJ), ωB97M-V, r²SCAN+rVV10, in a triple-zeta basis, in PySCF, 5 runs (2 to 16 atoms): 6 to 159 s each on 8 vCPUs (AMD EPYC).", "CCSD(T) of a molecule or a capped cluster in a triple-zeta basis, with MP2 in a quadruple-zeta one, in PySCF, 2 runs (2 to 14 atoms): 8 to 282 s each on 8 vCPUs (AMD EPYC).", "CCSD(T) of a molecule or a capped cluster in a triple-zeta basis, with MP2 in a quadruple-zeta one, in PySCF, 3 runs (16 atoms): 225 to 302 s each on 16 vCPUs (AMD EPYC, Intel Xeon)."]}